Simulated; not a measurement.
{"formula": "Rb3SeF7", "space_group": "P4/mbm", "property": "elastic stiffness", "method": {"name": "r²SCAN, from the stresses under strains of about 1% with the atoms relaxed, at 0 K", "program": "dft", "known_error": "In our tests of r²SCAN on semiconductors and insulators without moments, the bulk modulus was typically 6% from the measured one (167 crystals), and the shear modulus 4%, mostly too high (57)."}, "notes": ["The constants are the independent ones, in Voigt's notation, with x along a and y in the plane of a and b.", "The first three moduli are a polycrystal's, as Hill's means of Reuss's and Voigt's bounds, and they give the sound speeds and the Debye temperature. The hydrostatic bulk modulus is a single crystal's, in the limit of zero pressure. The minimum conductivity is Cahill's estimate of what vibrations alone would carry in the same solid fully disordered, at high temperature, and isn't the crystal's.", "An elastically stable crystal can still have unstable vibrations.", "The remaining notes are on the crystal's structure and ground state.", "The gap of a halide in r²SCAN is typically 25 to 35% too narrow, by our tests."], "caution": "Some of these results are doubtful; see the notes after them.", "structure": {"cell": {"a": 8.152, "c": 6.015}, "sites": [["Rb", "2a", 0, 0, 0], ["Rb", "4h", 0.1884, 0.6884, 0.5], ["Se", "2d", 0, 0.5, 0], ["F", "2b", 0, 0, 0.5], ["F", "4g", 0.1684, 0.6684, 0], ["F", "8k", 0.3843, 0.8843, 0.2345]], "relaxed_in": "r²SCAN", "starting_structure": "a calculated one from the Alexandria database"}, "values": {"bulk_modulus_GPa": 28.0, "shear_modulus_GPa": 12.1, "young_modulus_GPa": 31.7, "poisson_ratio": 0.31, "elastically_stable": true, "elastic_constants_GPa": {"C11": 32.8, "C12": 25.7, "C13": 21.6, "C33": 51.2, "C44": 20.4, "C66": 16.5}, "density_g_per_cm3": 3.89, "hydrostatic_bulk_modulus_GPa": 27.7, "bulk_modulus_bounds_GPa": [27.7, 28.3], "shear_modulus_bounds_GPa": [9.5, 14.7], "universal_anisotropy_index": 2.7, "bulk_over_shear_modulus": 2.32, "young_moduli_along_x_y_z_GPa": [12.1, 12.1, 35.2], "linear_compressibilities_along_x_y_z_per_TPa": [14.4, 14.4, 7.42], "longitudinal_sound_speed_km_per_s": 3.37, "transverse_sound_speed_km_per_s": 1.76, "mean_sound_speed_km_per_s": 1.97, "debye_temperature_K": 223, "minimum_lattice_thermal_conductivity_W_per_m_K": 0.55}, "ground_state": {"method": "r²SCAN", "program": "dft", "energy_above_hull_meV_per_atom": 14, "magnetic_order": "none"}, "notes_on_the_results": {"notes": ["The crystal is so anisotropic that its polycrystal's shear modulus, and what follows from that, is only a rough guide."]}, "run_times": {"this_property": ["r²SCAN relaxation in a fixed cell for the elastic constants, 5 runs (22 atoms, 48 k-points): from 5 s (1 step) to 25 s (5 steps) on 16 vCPUs (Intel Xeon), summing to 84 s."]}}